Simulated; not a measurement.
{"formula": "RbPbIO6", "space_group": "P6_322", "property": "Pockels effect", "method": {"name": "r²SCAN perturbation theory for χ⁽²⁾, the Raman tensors, the Born charges and the vibrations at Γ, in a clamped cell at 0 K and at low optical frequency", "program": "The DFT code, with our own scripts for combining those by Veithen, Gonze and Ghosez's formula", "known_error": "In our tests on ten bulk crystals with gaps over 1.5 eV in r²SCAN, a main entry was typically 16% from the measured one and 0.6 to 1.3 times it, but three or four times off against films of AlN and GaN, and other entries were rougher."}, "notes": ["r is in Voigt's notation, with x along a and z along c. Symmetry gives the entries that aren't listed, and all change sign in the inverted crystal.", "Each largest value is over all polarisations of the light and directions of the field. The field's sense, which isn't given, is the one that makes r positive, and its parts' signs follow that.", "A field E changes the refractive index n by −n³rE/2.", "The values leave out spin–orbit coupling.", "The remaining notes are on the crystal's structure and ground state.", "The gap in r²SCAN is typically 20 to 30% too narrow, by our tests."], "structure": {"cell": {"a": 5.469, "c": 12.496}, "sites": [["Rb", "2a", 0, 0, 0], ["Pb", "2c", "1/3", "2/3", 0.25], ["I", "2d", "1/3", "2/3", 0.75], ["O", "12i", 0.039, 0.3994, 0.8387]], "relaxed_in": "r²SCAN", "starting_structure": "a calculated one from the Materials Project"}, "values": {"largest_r_pm_per_V": 0.74, "largest_n3r_pm_per_V": 3.79, "largest_n3r_over_the_permittivity_along_the_field_pm_per_V": 0.39, "of_the_largest_r": {"light_polarised": "at θ = 45° from z, at any φ", "field": "at θ = 90° from z and at the light's φ plus 90°", "electrons_part_pm_per_V": 0.0, "ions_part_pm_per_V": 0.74, "clamped_permittivity_along_the_field": 9.67, "vibrations_that_give_most": [{"frequency_cm-1": 313, "part_pm_per_V": 0.44, "kinetic_energy": "72% on O and 25% on I"}, {"frequency_cm-1": 633, "part_pm_per_V": 0.24, "kinetic_energy": "94% on O"}]}, "of_the_largest_n3r": {"light_polarised": "at θ = 54° from z, at any φ", "field": "at θ = 90° from z and at the light's φ plus 90°", "refractive_index": 1.749, "r_pm_per_V": 0.71, "electrons_part_pm_per_V": 0.0, "ions_part_pm_per_V": 0.71, "vibrations_that_give_most": [{"frequency_cm-1": 313, "part_pm_per_V": 0.42, "kinetic_energy": "72% on O and 25% on I"}, {"frequency_cm-1": 633, "part_pm_per_V": 0.23, "kinetic_energy": "94% on O"}]}, "of_the_largest_n3r_over_the_permittivity": {"light_polarised": "at θ = 54° from z, at any φ", "field": "at θ = 73° from z and at the light's φ plus 90°", "refractive_index": 1.749, "r_pm_per_V": 0.68, "electrons_part_pm_per_V": 0.0, "ions_part_pm_per_V": 0.68, "clamped_permittivity_along_the_field": 9.25, "vibrations_that_give_most": [{"frequency_cm-1": 313, "part_pm_per_V": 0.4, "kinetic_energy": "72% on O and 25% on I"}, {"frequency_cm-1": 633, "part_pm_per_V": 0.22, "kinetic_energy": "94% on O"}]}, "r_pm_per_V": {"r41": 0.74}, "electrons_parts_pm_per_V": {"r41": 0.0}, "ions_parts_pm_per_V": {"r41": 0.74}, "refractive_indices_for_light_polarised": {"across c": 1.899, "along c": 1.546}}, "ground_state": {"method": "r²SCAN", "program": "dft", "energy_above_hull_meV_per_atom": 33, "magnetic_order": "none"}, "notes_on_the_results": {"notes": ["The electrons' response keeps r²SCAN's own gap, which is about 2.1 eV on its k-mesh, though a mesh can miss the band edges. The cell is clamped, as above its acoustic resonances, so the part that a piezoelectric strain adds is left out."]}, "run_times": {"this_property": ["r²SCAN DFPT Raman tensors and χ⁽²⁾ with their ground state (18 atoms, 50 k-points, further k-points of its own for the field's response): 89 s on 16 vCPUs (AMD EPYC).", "r²SCAN DFPT Γ-point phonons, permittivity and Born charges with their ground state (18 atoms, 75 k-points, further k-points of its own for the field's response): 66 s on 16 vCPUs (AMD EPYC).", "Together these used 41 vCPU-minutes."]}}